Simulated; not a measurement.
{"formula": "Fe3RhPt2", "space_group": "P4/mmm", "property": "altermagnetism and spin splitting", "method": {"name": "r²SCAN", "program": "dft", "known_error": "Its classing of a given order agreed with a second analysis for all 137 antiferromagnets in our tests, so it is as sure as the calculated order and structure."}, "notes": ["The values leave out spin–orbit coupling.", "The remaining notes are on the crystal's structure and ground state.", "r²SCAN puts the magnetic metals Cr, Fe and Co too low in energy beside many of their compounds, so one that has been made can seem unstable, most of all where that element is among its competing phases.", "r²SCAN can give a metal moments that are too large, or that the real one lacks, and can choose the wrong order."], "structure": {"cell": {"a": 2.78, "c": 10.607}, "sites": [["Fe", "1a", 0, 0, 0], ["Fe", "2g", 0, 0, 0.341], ["Rh", "1d", 0.5, 0.5, 0.5], ["Pt", "2h", 0.5, 0.5, 0.1689]], "relaxed_in": "r²SCAN", "starting_structure": "a calculated one from the Alexandria database"}, "values": {"is_altermagnet": false, "largest_spin_moment_within_a_sphere_μB": 3.36}, "ground_state": {"method": "r²SCAN", "program": "dft", "energy_above_hull_meV_per_atom": 31, "magnetic_order": "antiferromagnetic"}, "notes_on_the_results": {"notes": ["In the calculated order, spins are opposed in all of the Fe1–Fe1 pairs at 2.78 Å and in all of the Fe2–Fe2 pairs at 2.78 Å. An element's sites are numbered as they come in the structure. The real crystal's pattern can be another.", "It isn't an altermagnet, since a translation takes one spin's atoms to the other's, which makes the two spins' bands the same at every k-point. None of the orders that were searched is one.", "The remaining notes are on the crystal's structure and ground state.", "Against the structure on which the magnetic orders were first compared, the lowest one's relaxation shifts atoms by up to 0.05 Å."]}}